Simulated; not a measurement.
{"formula": "Zr6Zn6N", "space_group": "Fd-3m", "property": "phonon-limited electrical resistivity", "method": {"name": "An attempt at harmonic phonons and their coupling to each spin's electrons by linear response in PBEsol, without spin–orbit coupling", "program": "dft", "known_error": "It leaves out magnons and disorder of the spins, and in our tests it gave 0.24 to 0.79 times the measured resistivities of seven magnets that are ordered at 300 K, and Fe's current a polarisation of 21%, against 77% measured in a film (arXiv:2412.20531)."}, "notes": ["It's in PBEsol since we don't run r²SCAN's linear response on magnets."], "caution": "The crystal's structure or ground state is in some doubt; see the notes after the results.", "structure": {"origin_choice": 2, "cell": {"a": 12.027}, "sites": [["Zr", "48f", 0.4345, 0.125, 0.125], ["Zn", "16c", 0, 0, 0], ["Zn", "32e", 0.2054, 0.2054, 0.2054], ["N", "8b", 0.375, 0.375, 0.375]], "relaxed_in": "r²SCAN", "starting_structure": "a guess, made by putting other elements into another crystal's structure, and relaxing or resizing it with learned potentials"}, "values": {"resistivity_300K_microohm_cm": null}, "ground_state": {"method": "r²SCAN", "program": "dft", "energy_above_hull_meV_per_atom": 5, "magnetic_order": "ferromagnetic", "kind_of_order_is_decided_in_this_method": false}, "notes_on_the_results": {"notes": ["No value is given. PBEsol loses its moments, so the response would be of another state than the ground state's. Either state may be the real one.", "The remaining notes are on the crystal's structure and ground state.", "The magnetic order is undecided, since the lowest states are too close to rank with confidence. DFT often gives a metal weak moments that the real one lacks, so this one's may not be real."]}, "run_times": {"this_property": ["PBEsol single point, 2 runs (26 atoms): 13 s (3×3×3 k-mesh, spin-polarised) and 22 s (6×6×6 k-mesh) on 4 vCPUs (AMD EPYC).", "PBEsol single point (26 atoms, 6×6×6 k-mesh, spin-polarised): 15 s on 16 vCPUs (AMD EPYC).", "PBEsol relaxation (26 atoms, 5×5×5 k-mesh, spin-polarised, 5 steps): 17 s on 16 vCPUs (AMD EPYC).", "Together these used 11 vCPU-minutes."]}}